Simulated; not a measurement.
{"material": "amorphous SiO₂/largely crystalline HfO₂ with an oxide layer of 75% Ac and 25% Pm", "family": "dipole layers between amorphous silica and largely crystalline hafnia", "design": {"dopant": "Ac", "codopant": "Pm", "share": 25}, "added_cations_1e14_per_cm2": {"Ac": 5.44, "Pm": 1.81}, "method": "Learned potentials made this structure. NEP89 quenched the two films, and PET-MAD relaxed them, and then, with every mass set to 25 u, melted the middle of the stack at 5000 K, held it at 3200 K for 4.5 ps, cooled it to 1400 K in 9 ps and then to 100 K, and relaxed it. r²SCAN in our DFT code at 500 eV (PAW, Γ point, dipole correction) then relaxed it for up to 12 steps, towards 0.12 eV/Å. Atoms tagged 0 stayed where the potentials put them, and those tagged 2 moved as one body. The undoped stacks' and crystalline oxides' values were calculated beforehand in our DFT code, with the same PAW files. A threshold shift is the vacuum step of a blank, which is the same stack with a layer of HfO₂, less this stack's. The learned potential is poor for open 4f shells, so it melted La in place of Pm, and only the DFT relaxation tells the two apart. There Pm is trivalent, with its 4f electrons held in the core, so their levels are left out of the gap.", "check_against_measurements": "This method missed its check: for six elements, differences between mean shifts were 0.32 V off, where 0.25 was allowed and predicting no change gives 0.44. That supports a large change's direction, and not its size. The other quantities are unchecked. No measured shift was compared for Ac. No measured shift was compared for Pm.", "limits": "There is no silicon channel, gate metal or fixed charge, and the layer was put at the interface by hand. The potentials have no explicit long-range electrostatics. PET-MAD's energies favour large dipoles more than r²SCAN's do, so it probably exaggerates differences between layers. The slab's free faces can set its gap. The melt's height is fixed by an assumed volume for each oxide, which the added thickness mostly repeats.", "note": "This is one small glass. Its step scatters from glass to glass by 0.6 to 1.2 V, depending on the layer, so only the mean of many is a prediction. A state's shares are as our DFT code divides it among the atoms, and another division would give other shares.", "caution": "Some of these results are doubtful; see the notes after them.", "zero_of_the_shifts": "The blank only adds HfO₂ to HfO₂, which should shift nothing, yet its vacuum step lies 0.26 ± 0.05 V from that of the stack with no layer, for an unknown cause. So the zero of these shifts is unsure by about that much, and those from the blank were mostly more negative than the measured ones.", "threshold_shift_of_all_cells_V": {"mean": -0.536, "standard_error": 0.059, "cells": 127, "mean_from_the_stack_with_no_layer": -0.267}, "r2SCAN": {"vacuum_step_hafnia_less_silica_eV": -0.659, "slab_gap_eV": 4.028, "highest_filled_state_shares": {"Si": 0.0, "O": 0.95, "Hf": 0.04, "Ac": 0.01, "Pm": 0.0}, "lowest_empty_state_shares": {"Si": 0.0, "O": 0.42, "Hf": 0.58, "Ac": 0.0, "Pm": 0.0}, "threshold_shift_V": -1.258, "largest_force_left_eV_per_angstrom": 0.09, "dopants": {"Ac": {"effective_coordination_number": 6.55, "oxygen_bond_angstrom": 2.572, "share_of_its_oxygens_on_Si": 0.43, "share_of_its_oxygens_on_Hf": 0.7}, "Pm": {"effective_coordination_number": 5.26, "oxygen_bond_angstrom": 2.4, "share_of_its_oxygens_on_Si": 0.67, "share_of_its_oxygens_on_Hf": 0.42}}, "Si_O_Si_bridges": 39, "oxygens_on_one_Si": 18, "O_O_bonds": 0}, "structure_from_the_learned_potentials": {"cell_angstrom": [10.5, 10.5, 30.0], "elements": "Si Si O O Si O Si O O O O O Si O O O Si O O O O Si O O Si O O O O O Si O O O O O O Si O O Si O O O Si O O O O O O Si O Si O O O Si O Si Si O Si Si Si Si Si O Si O Si O O O O Hf O Hf O O Hf O O Hf Hf Hf O Hf Hf O Hf O O O O O O O O Hf Hf O O O Hf Hf O Hf O O O O O Hf O O Hf Hf O O O Hf O O O O O Hf O O O Hf Hf O O O O Hf Hf Hf O O O O O Ac O O O O Ac O Pm O Pm Ac O O O Ac O Ac O Ac", "tags": "11101100101010010100111100111001100011101110011100100000011110100000011022212222111112112111122221212221221222112112221111211121112221221121212111111111111111111111", "positions_angstrom": [[0.331, 7.884, 10.984], [6.289, 4.647, 15.073], [9.469, 7.693, 10.14], [8.092, 8.083, 7.901], [0.163, 2.626, 9.214], [6.382, 1.498, 12.586], [3.524, 4.917, 7.927], [3.116, 3.634, 6.982], [3.224, 0.949, 10.845], [4.098, 6.416, 5.435], [4.934, 1.737, 14.924], [0.769, 2.7, 6.006], [8.577, 10.137, 15.325], [2.774, 8.664, 6.405], [2.64, 6.227, 7.568], [7.496, 1.779, 9.989], [5.498, 5.743, 6.067], [1.527, 7.089, 10.232], [1.29, 6.825, 5.479], [4.812, 10.078, 5.999], [8.028, 5.678, 11.538], [2.735, 6.104, 10.706], [0.107, 7.208, 12.433], [2.38, 5.284, 12.051], [6.309, 0.128, 6.193], [5.06, 5.32, 7.574], [5.753, 8.032, 12.653], [3.949, 7.14, 11.039], [3.21, 4.912, 9.582], [6.863, 2.955, 7.636], [2.055, 2.389, 6.962], [5.088, 1.634, 9.376], [9.699, 0.642, 15.945], [10.346, 6.828, 7.82], [1.585, 2.335, 8.52], [8.13, 5.674, 8.914], [10.352, 1.313, 10.107], [7.699, 1.482, 11.57], [10.221, 4.612, 13.391], [6.619, 6.899, 6.011], [10.266, 0.438, 11.479], [0.211, 3.904, 10.203], [6.405, 7.196, 10.218], [3.594, 10.123, 8.434], [2.75, 7.057, 6.174], [5.205, 5.221, 13.949], [5.992, 4.459, 10.391], [5.102, 9.538, 10.475], [6.418, 1.572, 5.434], [9.166, 7.465, 5.579], [6.994, 3.238, 14.543], [3.431, 10.082, 6.828], [10.021, 4.987, 6.069], [7.791, 7.989, 6.294], [2.642, 0.963, 6.464], [6.151, 4.342, 5.46], [6.517, 0.387, 7.778], [5.31, 8.039, 11.057], [0.528, 9.48, 11.264], [4.19, 0.255, 9.803], [3.398, 1.365, 14.417], [9.66, 3.036, 7.989], [6.999, 5.658, 10.197], [9.029, 7.041, 8.74], [10.364, 6.546, 6.209], [6.956, 3.012, 6.003], [6.589, 1.735, 8.664], [8.534, 3.008, 5.607], [9.867, 3.431, 6.414], [7.402, 5.816, 15.265], [6.406, 1.735, 14.268], [7.341, 9.453, 5.741], [6.017, 7.379, 24.56], [8.409, 9.128, 22.553], [3.209, 0.378, 24.508], [9.464, 4.333, 11.648], [5.688, 2.129, 22.749], [9.826, 0.375, 23.038], [6.016, 0.379, 24.56], [3.16, 9.13, 22.551], [3.957, 2.019, 20.235], [10.361, 6.976, 15.041], [9.927, 4.547, 20.47], [4.552, 7.108, 14.035], [8.329, 5.753, 20.395], [7.16, 9.128, 24.138], [4.453, 0.182, 20.946], [3.456, 5.705, 20.301], [4.575, 7.379, 23.034], [4.88, 7.54, 15.851], [5.613, 9.061, 20.305], [3.079, 2.454, 13.273], [8.63, 0.163, 11.633], [5.688, 5.628, 22.748], [3.159, 2.13, 22.551], [0.767, 0.375, 24.564], [3.159, 5.632, 22.551], [0.361, 3.369, 17.314], [8.457, 3.879, 24.512], [10.008, 7.735, 17.023], [1.912, 5.626, 24.138], [6.016, 3.88, 24.562], [0.437, 9.127, 22.75], [7.181, 10.453, 20.436], [7.162, 5.628, 24.139], [1.912, 2.126, 24.138], [9.964, 7.604, 20.953], [7.161, 2.127, 24.139], [0.767, 3.876, 24.566], [3.208, 3.878, 24.506], [5.194, 8.745, 18.457], [7.274, 7.666, 20.115], [8.409, 2.13, 22.554], [1.246, 5.909, 13.909], [2.615, 7.405, 13.998], [3.209, 7.379, 24.509], [9.824, 7.376, 23.039], [4.576, 3.879, 23.034], [7.281, 0.573, 14.944], [4.273, 5.985, 18.48], [2.32, 1.671, 15.639], [1.426, 8.849, 20.859], [0.437, 5.626, 22.752], [5.673, 2.088, 19.334], [2.771, 1.976, 18.719], [4.273, 3.912, 20.925], [0.436, 2.127, 22.753], [7.414, 2.172, 20.278], [2.109, 4.59, 19.257], [2.086, 7.202, 20.116], [0.768, 7.376, 24.563], [1.913, 9.125, 24.137], [9.825, 3.876, 23.039], [4.608, 7.402, 20.961], [8.458, 7.379, 24.513], [8.458, 0.377, 24.511], [7.193, 4.212, 20.309], [8.752, 9.174, 20.292], [4.576, 0.38, 23.035], [0.241, 4.847, 18.628], [5.687, 9.129, 22.748], [10.266, 10.442, 20.857], [8.409, 5.63, 22.553], [0.947, 6.485, 17.637], [9.164, 9.505, 13.949], [0.222, 2.686, 14.891], [8.906, 6.098, 18.379], [8.233, 8.723, 16.122], [3.334, 10.305, 14.075], [2.024, 9.778, 19.305], [3.275, 3.751, 17.106], [8.863, 1.923, 19.116], [6.327, 6.723, 17.542], [9.586, 9.085, 18.508], [4.031, 3.063, 11.344], [0.366, 0.911, 18.324], [8.577, 2.715, 12.137], [5.557, 4.498, 16.496], [0.372, 1.072, 12.821], [1.165, 9.463, 14.146], [1.892, 4.63, 15.191], [8.305, 7.324, 13.61], [0.982, 9.023, 16.561], [2.934, 8.115, 17.719]]}, "structure_after_r2SCAN": {"cell_angstrom": [10.5, 10.5, 30.0], "elements": "Si Si O O Si O Si O O O O O Si O O O Si O O O O Si O O Si O O O O O Si O O O O O O Si O O Si O O O Si O O O O O O Si O Si O O O Si O Si Si O Si Si Si Si Si O Si O Si O O O O Hf O Hf O O Hf O O Hf Hf Hf O Hf Hf O Hf O O O O O O O O Hf Hf O O O Hf Hf O Hf O O O O O Hf O O Hf Hf O O O Hf O O O O O Hf O O O Hf Hf O O O O Hf Hf Hf O O O O O Ac O O O O Ac O Pm O Pm Ac O O O Ac O Ac O Ac", "tags": "11101100101010010100111100111001100011101110011100100000011110100000011022212222111112112111122221212221221222112112221111211121112221221121212111111111111111111111", "positions_angstrom": [[0.453, 7.856, 10.907], [6.622, 4.516, 14.893], [9.542, 7.663, 10.129], [8.092, 8.083, 7.901], [0.17, 2.622, 9.208], [6.562, 1.301, 12.585], [3.524, 4.917, 7.927], [3.116, 3.634, 6.982], [3.223, 1.016, 10.785], [4.098, 6.416, 5.435], [5.179, 1.502, 14.967], [0.769, 2.7, 6.006], [8.867, 9.98, 15.253], [2.774, 8.664, 6.405], [2.64, 6.227, 7.568], [7.515, 1.687, 9.966], [5.498, 5.743, 6.067], [1.652, 7.071, 10.136], [1.29, 6.825, 5.479], [4.812, 10.078, 5.999], [8.028, 5.658, 11.502], [2.838, 6.104, 10.676], [0.321, 7.171, 12.352], [2.539, 5.208, 11.976], [6.309, 0.128, 6.193], [5.06, 5.32, 7.574], [5.97, 8.033, 12.521], [4.03, 7.145, 11.09], [3.276, 4.904, 9.56], [6.863, 2.955, 7.636], [2.055, 2.389, 6.962], [5.086, 1.663, 9.343], [10.015, 0.461, 15.846], [10.346, 6.828, 7.82], [1.585, 2.335, 8.52], [8.13, 5.674, 8.914], [10.382, 1.277, 10.034], [7.82, 1.379, 11.534], [10.34, 4.594, 13.289], [6.619, 6.899, 6.011], [10.4, 0.388, 11.404], [0.243, 3.903, 10.184], [6.384, 7.167, 10.07], [3.594, 10.123, 8.434], [2.75, 7.057, 6.174], [5.629, 5.159, 13.722], [5.999, 4.427, 10.344], [5.127, 9.554, 10.42], [6.418, 1.572, 5.434], [9.166, 7.465, 5.579], [7.244, 3.051, 14.444], [3.431, 10.082, 6.828], [10.021, 4.987, 6.069], [7.791, 7.989, 6.294], [2.642, 0.963, 6.464], [6.151, 4.342, 5.46], [6.517, 0.387, 7.778], [5.395, 8.061, 10.986], [0.676, 9.451, 11.119], [4.194, 0.276, 9.793], [3.716, 1.217, 14.196], [9.66, 3.036, 7.989], [7.0, 5.639, 10.177], [9.029, 7.041, 8.74], [10.364, 6.546, 6.209], [6.956, 3.012, 6.003], [6.589, 1.735, 8.664], [8.534, 3.008, 5.607], [9.867, 3.431, 6.414], [7.804, 5.596, 15.182], [6.631, 1.545, 14.251], [7.341, 9.453, 5.741], [6.555, 7.118, 24.302], [8.947, 8.867, 22.295], [3.747, 0.117, 24.249], [9.483, 4.319, 11.616], [6.226, 1.868, 22.491], [10.364, 0.114, 22.78], [6.554, 0.118, 24.302], [3.698, 8.869, 22.292], [4.469, 1.761, 19.959], [10.621, 6.868, 14.929], [10.415, 4.328, 20.26], [4.821, 6.982, 13.835], [8.794, 5.504, 20.15], [7.699, 8.867, 23.879], [4.96, -0.073, 20.691], [3.996, 5.445, 20.031], [5.113, 7.118, 22.775], [5.372, 7.378, 15.59], [6.118, 8.802, 20.044], [3.635, 2.479, 13.197], [8.776, 0.081, 11.561], [6.226, 5.367, 22.49], [3.697, 1.869, 22.293], [1.305, 0.114, 24.305], [3.697, 5.371, 22.293], [0.834, 3.165, 17.179], [8.995, 3.618, 24.254], [10.43, 7.529, 16.873], [2.451, 5.365, 23.88], [6.554, 3.619, 24.304], [0.976, 8.866, 22.492], [7.674, 10.212, 20.237], [7.7, 5.367, 23.88], [2.45, 1.865, 23.88], [10.49, 7.359, 20.7], [7.7, 1.866, 23.88], [1.305, 3.616, 24.308], [3.746, 3.617, 24.248], [5.742, 8.483, 18.2], [7.778, 7.423, 19.916], [8.947, 1.869, 22.296], [1.466, 5.81, 13.814], [2.888, 7.243, 14.051], [3.747, 7.118, 24.251], [10.363, 7.115, 22.78], [5.114, 3.618, 22.776], [7.552, 0.411, 14.922], [4.784, 5.808, 18.251], [2.501, 1.403, 15.312], [1.946, 8.58, 20.609], [0.975, 5.365, 22.493], [6.168, 1.821, 19.056], [3.26, 1.721, 18.469], [4.793, 3.647, 20.676], [0.974, 1.866, 22.495], [7.891, 1.902, 20.029], [2.617, 4.355, 19.019], [2.617, 6.938, 19.906], [1.307, 7.115, 24.305], [2.452, 8.864, 23.879], [10.363, 3.615, 22.781], [5.139, 7.149, 20.718], [8.996, 7.118, 24.255], [8.996, 0.116, 24.253], [7.686, 3.955, 20.089], [9.24, 8.941, 20.088], [5.114, 0.119, 22.777], [0.751, 4.658, 18.443], [6.225, 8.868, 22.489], [10.768, 10.203, 20.635], [8.947, 5.37, 22.295], [1.411, 6.301, 17.434], [9.442, 9.422, 13.838], [0.352, 2.598, 14.785], [9.349, 5.889, 18.146], [8.551, 8.537, 16.01], [3.677, 10.208, 13.682], [2.546, 9.512, 19.074], [3.618, 3.466, 16.795], [9.314, 1.688, 18.865], [6.765, 6.511, 17.274], [9.993, 8.91, 18.3], [4.104, 3.104, 11.2], [0.86, 0.633, 18.078], [8.682, 2.65, 12.038], [5.842, 4.407, 16.284], [0.556, 1.042, 12.705], [1.459, 9.431, 14.046], [2.095, 4.424, 14.971], [8.521, 7.266, 13.576], [1.386, 8.861, 16.42], [3.437, 7.881, 17.439]]}, "notes_on_the_results": {"known_limit": "Where our DFT code holds a lanthanide's 4f shell in the core, it uses pslibrary's PAW files with an added f projector. That projector was set by agreement with VASP, so a repeat in VASP isn't wholly independent. "}, "run_times": ["melt and quench of 2 cells with the learned potential PET-MAD, 64 runs (164 atoms): 2,032 to 6,404 s each on 4 vCPUs (AMD EPYC, Intel Xeon).", "r²SCAN relaxation in our DFT code, 127 runs (164 atoms): 385 to 2,608 s each on 16 vCPUs (AMD EPYC, Intel Xeon).", "HSE06 single point in our DFT code, 4 runs (164 atoms): 927 to 1,540 s each on 16 vCPUs (AMD EPYC)."]}